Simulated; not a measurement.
{"formula": "Zn3P2", "space_group": "P4_2/nmc", "property": "the elastic constants, and the bulk, shear and Young's moduli, in a hybrid", "method": {"name": "small strains in a hybrid, starting from the crystal as relaxed in r²SCANh", "program": "dft", "run_in": "r²SCANh", "as_run": ["The DFT code strained the relaxed crystal in r²SCANh. Its stresses are corrected for a coarse k-mesh by runs of r²SCAN."], "in_general": "The crystal is strained slightly along each independent direction, in the hybrid that relaxed it and its own magnetic order. Each cell's atoms are relaxed on a coarse k-mesh, and r²SCAN's change of stress on a fine one corrects for that, except in a magnetic or correlated insulator, or where a strain nearly closes r²SCAN's gap. The moduli are Hill's means at 0 K. The DFT code relaxes the crystal and each strained cell's atoms, and gives the stresses. Our own scripts combine them and fit the constants."}, "notes": ["The DFT code strained the relaxed crystal in r²SCANh. Its stresses are corrected for a coarse k-mesh by runs of r²SCAN."], "caution": "Some of these results are doubtful; see the notes after them.", "values": {"bulk_modulus_in_GPa": null, "shear_modulus_in_GPa": null, "Young's_modulus_in_GPa": null}, "structure": {"origin_choice": 2, "cell": {"a": 8.039, "c": 11.328}, "sites": [["Zn", "8g", 0.25, 0.0335, 0.1351], ["Zn", "8g", 0.25, 0.5029, 0.3973], ["Zn", "8g", 0.25, 0.5336, 0.8567], ["P", "4c", 0.75, 0.25, 0.003], ["P", "4d", 0.25, 0.25, 0.4955], ["P", "8f", 0.0039, 0.9961, 0.25]], "relaxed_in": "r²SCANh", "starting_structure": "a measured one from the Crystallography Open Database"}, "notes_on_the_results": {"notes": ["Stiffness: a strain of about 1% moves atoms by up to 0.18 Å, too far for the stresses to be taken as linear in it, so there are no reliable elastic constants. The crystal is very soft along that motion, or unstable.", "A linear fit to the stresses all the same gives, in GPa, C₁₁ = 137, C₁₂ = 30.0, C₁₃ = 50.4, C₃₃ = 112, C₄₄ = 39.1, C₆₆ = 31.2 (atoms relaxed under strains of about 1%, x along a and y in the plane of a and b). Hill's mean of those gives a bulk modulus of 72.0 GPa and a shear modulus of 38.2 GPa. These numbers may be far off, and don't count as results."]}, "run_times": {"this_calculation": ["r²SCAN relaxation in a fixed cell for the elastic constants, 5 runs (40 atoms, 72 k-points): from 99 s (4 steps) to 4.7 min (5 steps) on 16 vCPUs, summing to 15 min.", "r²SCANh relaxation in a fixed cell for the elastic constants, 4 runs (40 atoms, 4 k-points): from 6.2 min (6 steps) to 16 min (9 steps) on 16 vCPUs, summing to 47 min.", "r²SCAN single point for the elastic constants, 4 runs (40 atoms, 4 k-points): 14 to 31 s each on 4 vCPUs, summing to 83 s.", "r²SCAN single point for the elastic constants, 4 runs (40 atoms, 72 k-points): 21 to 31 s each on 16 vCPUs (AMD EPYC), summing to 1.8 min.", "Together these used 17 vCPU-hours."]}}